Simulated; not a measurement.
{"formula": "Tl2ThI4Br2", "space_group": "C2/m", "property": "electric field gradients and quadrupole couplings", "method": {"name": "r²SCAN+rVV10", "program": "dft", "known_error": "In our tests on 74 crystals, 83 quadrupole couplings of various elements lay typically 10% from the measured ones, and within 25% four times in five, though small ones can be far off."}, "notes": ["The gradients are for atoms at rest. Vzz is the tensor's principal value of largest size. A coupling is the size of eQVzz/h, for the isotope's tabulated quadrupole moment Q (Stone, IAEA, INDC(NDS)-0833, 2021).", "Spin–orbit coupling is left out, which can move the gradients at and beside Tl, Th and I. In our tests it moved some heavy elements' by next to nothing, and Bi's in Bi₂Se₃ by over half.", "We haven't compared a gradient at Tl and Th with measurement, so the known error doesn't cover it.", "The remaining notes are on the crystal's structure and ground state.", "Without spin–orbit coupling, the gap in r²SCAN+rVV10 of a halide of Tl or Pb is typically about 10% too narrow.", "With spin–orbit coupling a gap in r²SCAN+rVV10 is usually too narrow, so it needn't be nearer the real one than the gap without."], "structure": {"cell": {"a": 13.425, "b": 8.23, "c": 8.213, "beta": 126.2}, "sites": [["Tl", "4i", 0.2387, 0, 0.728], ["Th", "2a", 0, 0, 0], ["I", "8j", 0.0531, 0.2591, 0.3115], ["Br", "4i", 0.2499, 0, 0.1509]], "relaxed_in": "r²SCAN+rVV10", "starting_structure": "a calculated one from the Alexandria database"}, "values": {"sites": {"Tl": {"Vzz_1e21_V_per_m2": -3.97, "asymmetry": 0.23}, "Th": {"Vzz_1e21_V_per_m2": -17.4, "asymmetry": 0.4, "isotope": "229Th", "quadrupole_coupling_size_MHz": 1311, "highest_NQR_line_MHz": 382}, "I": {"Vzz_1e21_V_per_m2": -7.43, "asymmetry": 0.29, "isotope": "127I", "quadrupole_coupling_size_MHz": 124, "highest_NQR_line_MHz": 36.5}, "Br": {"Vzz_1e21_V_per_m2": 2.63, "asymmetry": 0.33, "Vzz_axis": "at 26° to its shortest bond (to Th)", "isotope": "79Br", "quadrupole_coupling_size_MHz": 19.6, "highest_NQR_line_MHz": 9.99}}}, "ground_state": {"method": "r²SCAN+rVV10", "program": "dft", "energy_above_hull_meV_per_atom": 41, "magnetic_order": "none"}, "notes_on_the_results": {"notes": ["By Löwdin's projections, Br's p orbital along the axis of Vzz holds 1.73 electrons, and the two across it 1.81 each on average. These counts move charge from anions to cations, so they compare only between sites with like neighbours, and to about 0.03 electron. In our tests an imbalance of under 0.2 electron followed the gradient poorly."]}, "run_times": {"this_property": ["r²SCAN+rVV10 single point with electric field gradients (9 atoms, 5×5×5 k-mesh): 13 s on 16 vCPUs (Intel Xeon).", "r²SCAN+rVV10 single point (9 atoms, 5×5×5 k-mesh): 17 s on 16 vCPUs (Intel Xeon).", "Together these used 8.0 vCPU-minutes."]}}